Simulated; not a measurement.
{"formula": "CsRhF4", "space_group": "P-1", "property": "band gap", "method": {"name": "HSE06, without phonons or spin–orbit coupling, but for the values that name the coupling", "program": "dft", "known_error": "In our tests on 13 compounds of Ru, Rh or Os without moments, to which it gave under 2.3 eV, HSE06's gap was always wider than the measured one, by 0.35 eV on average."}, "notes": ["If this gap lies between the filled and the empty d levels of Rh, excitations within that shell can absorb light far below it.", "HSE06's band edges were sought on its k-mesh, at points where the ground state's bands lie at or near their edges, and where its own levels pointed to a narrower gap. So a place that symmetry doesn't fix is usually taken from those bands, and is only rough.", "Coordinates of k are in the reciprocal axes of the conventional cell."], "structure": {"cell": {"a": 5.209, "b": 6.531, "c": 7.451, "alpha": 110.97, "beta": 109.7, "gamma": 91.5}, "sites": [["Cs", "2i", 0.1053, 0.1803, 0.3634], ["Rh", "2i", 0.3055, 0.5939, 0.1083], ["F", "2i", 0.0503, 0.2921, 0.9745], ["F", "2i", 0.2725, 0.6374, 0.3704], ["F", "2i", 0.3514, 0.5409, 0.8334], ["F", "2i", 0.4707, 0.1145, 0.7662]], "relaxed_in": "r²SCAN", "starting_structure": "a guess, made by putting other elements into another crystal's structure, and relaxing or resizing it with learned potentials"}, "values": {"band_gap_eV": 4.13, "gap_type": "direct", "valence_top_at": "near k = (0.24, 0.41, −0.03)", "conduction_bottom_at": "near k = (0.24, 0.41, −0.03)", "least_direct_gap_eV": 4.13, "band_gap_with_spin_orbit_eV": 4.11}, "ground_state": {"method": "r²SCAN", "program": "dft", "energy_above_hull_meV_per_atom": 0, "band_gap_eV": 2.22, "magnetic_order": "none"}, "notes_on_the_results": {"notes": ["The gap with spin–orbit coupling is HSE06's, less the 0.02 eV that the coupling takes from the gap in r²SCAN on this structure."]}, "run_times": {"this_property": ["HSE06 single point with band energies (12 atoms, 45 k-points, bands at 10 k-points): 33 s on 16 vCPUs (Intel Xeon).", "r²SCAN+SOC single point with band energies (12 atoms, 45 k-points, with a search for the band edges over many further k-points): 14 s on 16 vCPUs (Intel Xeon).", "Together these used 13 vCPU-minutes.", "Of these, the runs added for a study of the band edges with spin–orbit coupling (methods run: r²SCAN+SOC) used 3.7 vCPU-minutes.", "A calculation may also rest on runs that weren't added for it."]}}